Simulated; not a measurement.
{"fragment": "SiHCl2", "formula": "SiHCl2", "covered_by": "Si*, 18 in the cell, or 15.6 a nm²", "face": "NiSi₂(111)", "about": "Part of a network of reactions for the thermal atomic layer deposition of NiSi2 on itself. The slab was cut from the crystal at rev-vdW-DF2's lattice (a = 5.437 Å), and is 10.9 Å thick, with its lowest 50% of atoms held and Si outermost. In rev-vdW-DF2 it had the lowest surface energy of 18 endings of 9 low-index faces that aren't polar, each in its smallest cell, at chemical potentials midway between those of the film's equilibria with its two neighbouring solids. In rev-vdW-DF2's tests of this slab with Cl, CO and an adatom, a finer k-mesh than the energies' moved an energy of adsorption by up to 0.02 eV (2.5%), a wider cell (where the site was the same) by 0.009 eV (1.1%), and more held layers by 0.01 eV (1.2%), where the percentages are of those energies' mean size.", "method": "Plane-wave PAW DFT in our DFT code. rev-vdW-DF2 made the structures and vibrations, from starts that learned potentials proposed, and r²SCAN+rVV10, optB88-vdW and RPBE are single points on those structures. optB88-vdW is close kin to rev-vdW-DF2, so their agreement shows little. RPBE has no dispersion, so it binds large fragments too weakly, to the slab and to each other. A star marks what is adsorbed. Energies are electronic, with no zero-point energy unless they say so. PET-MAD ran with D3 dispersion. The slab is Ni36Si72, with its lowest 54 atoms held, in a cell of 1.15 nm² by 30 Å, with a dipole correction. Its k-mesh is 2×2 shifted for structures and 3×3 shifted for energies, which are extrapolated from a Gaussian smearing of 0.2 eV. Each energy had a search for lower electronic states. rev-vdW-DF2's also tested for a magnet, and the other methods have spin only where it found one. In a bond or a structure the slab's atoms are marked (s) and the layer's (l), and z is from the slab's highest atom under the layer alone. Atoms count as bonded within 1.22 times the sum of their covalent radii plus 0.1 Å, and hollows of different stacking aren't told apart. Wavenumbers are with the slab held still, so by the reduced mass the stretch of a bond to one of its atoms is too low, by up to about half where that atom is much the lighter. The layer is held still too, so the stretch of a heavy atom's bond to one of its light atoms can be several times too low. The layer serves as the surface. Its atoms stay near their places in the lowest arrangement found in which all touch the slab, and none of the slab's moves by over about 1.8 Å. Each energy is taken against that layer alone. Whatever the equation names is added to the whole layer. Whether such a layer would form, or last at a process's temperature, isn't tested here.", "the_layer_alone_in_rev-vdW-DF2": {"copies_by_their_bonds": {"Si to 1 Ni and 3 Si": 9, "Si to 1 Si": 9}, "contacts_of_bonding_length_between_copies": {"Si–Si": 27}}, "known_errors": ["Against 9 binding energies of H, O and small molecules on Ru, Rh and Ir, derived from measurements, the mean absolute error was 0.33 eV (29% of the mean size) in rev-vdW-DF2, 0.49 (43%) in r²SCAN+rVV10, 0.33 (29%) in optB88-vdW and 0.29 (25%) in RPBE. In rev-vdW-DF2, all of them were too strong. RPBE's error is mostly that of NH₃ and two alkanes, which it binds too weakly or not at all. In rev-vdW-DF2, 7 differences between them of over 0.2 eV (0.61 on average) were 25% off, and 100% had the right sign. So rev-vdW-DF2 missed our pass mark (0.2 eV and 25%, with differences under 50% off and 85% right in sign). Trends between faces are barely tested. No measured case had a halogen, a precursor or a large ligand, or was on Mo or a compound.", "That check is of clean faces. Among spectators only two values were checked, water's binding among O on Ru and CO's barrier to burning among O on Rh (with 0.44 of a layer, against the measured 0.5), and the mean absolute error was 0.18 eV (20% of the mean size) in rev-vdW-DF2, 0.33 (37%) in r²SCAN+rVV10, 0.18 (21%) in optB88-vdW and 0.27 (30%) in RPBE. These are too few for a pass.", "A lower arrangement may exist. A fragment that is no step's reactant has seldom had such a start.", "Of 161 random states and tops on covered faces, a search twice as long from another seed found one lower by over 0.1 eV for 29 (18%), by 1.12 eV at most, and only a higher one for 25. It found one for 1 of the 2 that had none.", "In 14 random cases with no spin in the narrower cells, VASP's r²SCAN+rVV10 gave the saddles' heights over their two ends within 0.008 eV of this program's on average (1.0% of their mean size), and 0.04 eV at worst."], "search": "The learned potential PET-MAD relaxed 112 starts, and then 64 changes to the lowest. Another learned potential relaxed the lowest again, with more starts. DFT relaxed 2 of the proposed structures.", "reaction": "2 HCl(g) + SiH4(g) → SiHCl2* + 2.5 H2(g)", "its_energy_eV": {"covered": {"rev-vdW-DF2": -2.65, "r²SCAN+rVV10": -2.8, "optB88-vdW": -2.95, "RPBE": -1.98, "range": "0.97 eV, 37% of their mean size (0.30 eV without RPBE)", "signs": "agree"}, "clean": {"rev-vdW-DF2": -2.42, "r²SCAN+rVV10": -2.57, "optB88-vdW": -2.54, "RPBE": -1.64}}, "rise_from_the_clean_face_eV": {"rev-vdW-DF2": -0.22, "r²SCAN+rVV10": -0.23, "optB88-vdW": -0.42, "RPBE": -0.33, "range": "0.20 eV, 67% of their mean size (0.20 eV without RPBE)", "signs": "agree"}, "in_rev-vdW-DF2": {"bonded": "Si to 1 Si", "bonded_on_the_clean_face": "Si to 1 Si", "bonds_to_the_slab_Å": {"Si2–Si(l)": [2.34]}, "own_bonds_Å": {"Cl1–Si2": 2.07, "Si2–H3": 1.49, "Si2–Cl4": 2.07}, "bader_charge_e": -0.12, "bader_charges_e": {"Cl1": -0.74, "Si2": 1.99, "H3": -0.62, "Cl4": -0.74}, "work_function_eV": {"the_layer_alone": 4.77, "with_it": 4.68}, "wavenumbers_cm-1": "11 23 30 99 105 190 306 490 536 704 741 2166", "structure_Å": "Cl1 0.00 0.00 5.90; Si2 -0.07 1.99 5.34; H3 -1.17 2.64 6.11; Cl4 1.70 2.92 5.88; Si(l) -0.23 2.07 3.01"}, "doubts": ["Some of these results are doubtful; see the notes after them."], "notes_on_the_results": {"doubts": ["SiHCl2* moves an atom of the slab or the layer by 1.35 Å, so it doesn't simply lie on the face as that was cut."]}, "run_times": ["a search for a fragment's layers with the learned potential PET-MAD (129 atoms): 3,088 s on 16 vCPUs (AMD EPYC).", "anneals by molecular dynamics, and relaxations with a learned potential, and not DFT (126 atoms): 99 s on one shared H100.", "relaxations with a learned potential, and not DFT, 2 runs (126 to 130 atoms): 1 to 13 s each on one shared H100.", "rev-vdW-DF2 relaxation of a slab in our DFT code, 4 runs (126 to 130 atoms): 89 to 304 s each on 16 vCPUs (AMD EPYC, Intel Xeon).", "rev-vdW-DF2 single point on a slab in our DFT code, with a search for lower electronic states, 4 runs (126 to 130 atoms): 62 to 817 s each on 16 vCPUs (AMD EPYC, Intel Xeon).", "a search for a fragment's poses with the learned potential PET-MAD (130 atoms): 805 s on 16 vCPUs (Intel Xeon).", "r²SCAN+rVV10 single point on a slab in our DFT code, with a search for lower electronic states, 2 runs (126 to 130 atoms): 194 to 443 s each on 16 vCPUs (AMD EPYC, Intel Xeon).", "optB88-vdW single point on a slab in our DFT code, with a search for lower electronic states, 2 runs (126 to 130 atoms): 61 to 143 s each on 16 vCPUs (AMD EPYC, Intel Xeon).", "RPBE single point on a slab in our DFT code, with a search for lower electronic states, 2 runs (126 to 130 atoms): 53 to 76 s each on 16 vCPUs (AMD EPYC, Intel Xeon).", "rev-vdW-DF2 force constants of an adsorbate by finite differences in our DFT code (130 atoms): 936 s on 16 vCPUs (Intel Xeon)."]}